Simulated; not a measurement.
{"formula": "Fe2NiPd", "space_group": "P4/mmm", "property": "surface energy and work function", "of": {"face": "(1 0 0)", "terminations": ["FeNi, with FePd at 1.83 Å beneath it as cut", "FePd, with FeNi at 1.83 Å beneath it as cut"]}, "method": {"name": "r²SCAN on a slab", "program": "dft", "known_error": "In our r²SCAN tests on four faces of Fe and Ni, work functions were 0.25 to 1.0 eV too low, and Fe's mean surface energy matched measurement; other magnets' are untested."}, "notes": ["The slab was started in the crystal's magnetic order, and no other was tried at the face.", "The surface stress is rough: in our test on one face of a metal, it went from 0.8 to 1.9 N/m with the mesh and the thickness.", "The moments are sizes, for each element's outermost atoms, however deep those lie. Each is within a sphere whose radius is about 0.4 of its atom's shortest bond, so a change in that bond at the face changes the value by that alone.", "The cut breaks 14.7 Fe–Fe (2.59 Å), 14.7 Fe–Ni (2.61 Å), 14.7 Fe–Pd (2.61 Å) and 14.7 Ni–Pd (2.59 Å) bonds per nm², for the two new faces together.", "The slab's two sides differ, so its energy and stress are their means, and any pair of numbers is in the order of the terminations.", "The slab is bare and stoichiometric. A learned potential (PET-OMat) chose its cut and starting positions, from which r²SCAN relaxed it, with its middle held. A reconstruction may have been missed, and no other thickness was tried.", "The remaining notes are on the crystal's structure and ground state.", "r²SCAN puts the magnetic metals Cr, Fe and Co too low in energy beside many of their compounds, so one that has been made can seem unstable, most of all where that element is among its competing phases.", "r²SCAN can give a metal moments that are too large, or that the real one lacks, and can choose the wrong order."], "structure": {"cell": {"a": 3.669, "c": 3.703}, "sites": [["Fe", "2e", 0, 0.5, 0.5], ["Ni", "1a", 0, 0, 0], ["Pd", "1c", 0.5, 0.5, 0]], "relaxed_in": "r²SCAN", "starting_structure": "a calculated one from the Alexandria database", "slab": {"atoms": 12, "thickness_A": 11.0, "surface_cell": {"a": 3.67, "b": 3.7, "gamma": 90.0}}}, "values": {"mean_surface_energy_J_per_m2": 2.24, "work_function_eV": [4.49, 4.53], "mean_tensile_surface_stress_averaged_over_directions_N_per_m": 2.0, "outer_atoms_move_out_from_slab_middle_A": [{"Fe": 0.02, "Ni": -0.07}, {"Fe": -0.19, "Pd": 0.04}], "moment_within_spheres_of_topmost_atoms_μB": [{"Fe": 3.31, "Ni": 0.85, "Pd": 0.32}, {"Fe": 3.25, "Ni": 0.89, "Pd": 0.32}], "their_moment_within_spheres_in_the_crystal_μB": [{"Fe": 3.11, "Ni": 0.81, "Pd": 0.34}, {"Fe": 3.11, "Ni": 0.81, "Pd": 0.34}]}, "ground_state": {"method": "r²SCAN", "program": "dft", "energy_above_hull_meV_per_atom": 29, "magnetic_order": "ferromagnetic"}, "run_times": {"this_property": ["The learned potential PET-OMat, first guess at the structure, which DFT may not use (4 atoms): 10 s on 4 vCPUs (AMD EPYC).", "The learned potential PET-OMat, screening and relaxations of candidate slabs, 3 runs (at most 96 atoms): from 19 s (1 face) to 2.3 min (13 faces) on 16 vCPUs (AMD EPYC), summing to 3.0 min.", "r²SCAN relaxation in a fixed cell, 3 runs (spin-polarised, cell with vacuum): from 26 s (12 atoms, 100 k-points, 4 steps) to 1.9 min (20 atoms, 49 k-points, 7 steps) on 16 vCPUs (Intel Xeon), summing to 2.9 min.", "r²SCAN single point, 3 runs (spin-polarised, cell with vacuum): from 41 s (12 atoms, 225 k-points) to 69 s (20 atoms, 121 k-points) on 16 vCPUs (Intel Xeon), summing to 2.9 min.", "r²SCAN single point, 3 runs (4 atoms, spin-polarised): from 18 s (4,050 k-points) to 3.2 min (3,751 k-points) on 4 vCPUs, summing to 4.0 min.", "Together these used 2.6 vCPU-hours.", "These runs were for 3 cuts of its faces together."]}}